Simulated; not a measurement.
{"formula": "NaCaCeF6", "space_group": "P3", "property": "band gap", "method": {"name": "HSE06, without phonons or spin–orbit coupling", "program": "dft", "known_error": "We have no test on such magnets, and in our tests on 44 magnetic insulators of 3d metals HSE06 missed the measured gap by 0.7 eV on average."}, "notes": ["Whether the gap is direct is judged in the zone of the magnetic cell, which is twice as large as the crystal's primitive cell and folds its bands.", "The remaining notes are on the crystal's structure and ground state.", "r²SCAN+U can choose the wrong magnetic order, or give one to a crystal that really has none."], "structure": {"cell": {"a": 6.048, "c": 3.714}, "sites": [["Na", "1a", 0, 0, 0], ["Ca", "1b", "1/3", "2/3", 0.2361], ["Ce", "1c", "2/3", "1/3", 0.7186], ["F", "3d", 0.0853, 0.7001, 0.7324], ["F", "3d", 0.3895, 0.0816, 0.2225]], "relaxed_in": "r²SCAN+U (U = 1 eV on Ce)", "starting_structure": "a calculated one, made by putting other elements into a structure from the Materials Project or the Crystallography Open Database and relaxing it with the learned potential PET-OMat"}, "values": {"band_gap_eV": 4.83, "gap_type": "direct", "least_direct_gap_eV": 4.83, "sizes_of_the_largest_moments_within_atomic_spheres_μB": {"Ce": 0.94}}, "ground_state": {"method": "r²SCAN+U", "program": "dft", "energy_above_hull_meV_per_atom": 0, "band_gap_eV": 2.05, "magnetic_order": "antiferromagnetic"}, "run_times": {"this_property": ["HSE06 single point with band energies (18 atoms, 36 k-points, bands at 7 k-points, spin-polarised): 6.1 min on 16 vCPUs (AMD EPYC)."]}}